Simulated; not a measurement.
{"formula": "Ag2AlGeS4", "space_group": "I-4", "property": "refractive index and optical absorption", "method": {"name": "r²SCAN by independent particles, moved to HSE06's gap, without excitons, local fields, phonons or spin–orbit coupling", "program": "dft", "known_error": "We have no test on magnets, and in our tests on 54 other crystals with direct gaps over 1.2 eV, it missed the refractive index measured below the gap by 3% on average."}, "notes": ["In a magnet one shift for all transitions is crude, and those within an ion's own shell, which colour many such crystals, are missing.", "The onsets share the error of HSE06's gap. We have no test on such magnets, and in our tests on 44 magnetic insulators of 3d metals HSE06 missed the measured gap by 0.7 eV on average.", "The remaining notes are on the crystal's structure and ground state.", "r²SCAN can choose the wrong magnetic order, or give one to a crystal that really has none."], "caution": "Some of these results are doubtful; see the notes after them.", "structure": {"cell": {"a": 5.771, "c": 10.757}, "sites": [["Ag", "2a", 0, 0, 0], ["Ag", "2c", 0, 0.5, 0.25], ["Al", "2b", 0, 0, 0.5], ["Ge", "2d", 0, 0.5, 0.75], ["S", "8g", 0.2187, 0.2376, 0.6195]], "relaxed_in": "r²SCAN", "starting_structure": "a calculated one from the Alexandria database"}, "values": {"refractive_index_at_long_wavelengths": 3.04, "electronic_permittivity": 9.23, "refractive_index_at_589_nm": 3.43, "refractive_index_at_589_nm_by_polarisation": {"across c": 3.4, "along c": 3.49}, "birefringence_at_long_wavelengths": 0.429, "birefringence_at_589_nm": 0.227, "abbe_number": null, "onset_of_direct_absorption_at_1_per_μm_eV": 0.85, "onset_above_band_gap_eV": 0.24, "onset_of_direct_absorption_at_10_per_μm_eV": 0.85, "direct_absorption_at_589_nm_per_μm": 3.9, "efficiency_of_an_ideal_solar_cell_0.5_μm_thick_by_direct_absorption_percent": 6.9}, "ground_state": {"method": "r²SCAN", "program": "dft", "energy_above_hull_meV_per_atom": 114, "magnetic_order": "antiferromagnetic"}, "notes_on_the_results": {"notes": ["Every transition is moved up by 0.41 eV, which makes the least direct gap 0.85 eV, as in HSE06. The band gap in HSE06 is 0.61 eV, and without phonons nothing is absorbed between the two.", "The transition across r²SCAN's least direct gap is weak: its Kane energy 2|p|²/m is 0.28 eV, as a mean over polarisations (0.41 across c and 0.02 along c). No transition at that point up to 3.0 eV higher has a mean Kane energy of 1 eV. But absorption is strong just above that gap, so the transition across the least direct gap doesn't describe the edge.", "Up to 8 eV, the mean ε₂, smoothed by 0.1 eV, has peaks of 4.3 at 2.9 eV, 8.5 at 5.5 eV and 8.0 at 7.4 eV.", "Light of 589 nm lies above the direct gap, so the index there is the real part of a complex one, which we haven't tested and which can change fast with the wavelength. The mean index doesn't rise from 656 nm to 486, where it is 2.90 and 2.83, so it has no Abbe number.", "Sunlight (AM1.5G) offers 61.8 mA/cm² above the band gap of 0.61 eV, of which a film 500 nm thick on a mirror, with no reflection at its front, absorbs 23.5 by direct transitions. With only the radiative loss of a perfect absorber with that gap, a film's efficiency would be 6.9%.", "The order of its spins splits polarisations that the given structure makes alike, so the spread of the onsets is unsure, and the birefringence may owe something to that order.", "The remaining notes are on the crystal's structure and ground state.", "In r²SCAN, a gap as narrow as this crystal's is often half the real one, or less."]}, "run_times": {"this_property": ["HSE06 single point with band energies, 3 runs (16 atoms, 24 k-points, spin-polarised): from 74 s (bands at 10 k-points) to 90 s (bands at 15 k-points) on 16 vCPUs (AMD EPYC), summing to 4.2 min.", "PBEsol+U single point (16 atoms, 12 k-points, spin-polarised): 7 s on 4 vCPUs (AMD EPYC).", "HSE06 single point (16 atoms, 24 k-points, spin-polarised): 30 s on 16 vCPUs (AMD EPYC).", "r²SCAN single point with independent-particle optics (16 atoms, 288 k-points, 144-point k-mesh for the optics, 147 bands, k·p interpolation between the k-points, spin-polarised): 2.0 min on 16 vCPUs (AMD EPYC).", "r²SCAN single point with independent-particle optics (16 atoms, 288 k-points, 1 k-point for the optics, 20 empty bands, spin-polarised): 3.0 min on 16 vCPUs (AMD EPYC).", "Together these used 2.6 vCPU-hours."]}}